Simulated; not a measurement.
{"material": "amorphous Hf₅₉Y₃₁Ta₁₀ oxide", "nominal_atomic_percent": {"Hf": 20.38, "O": 65.46, "Ta": 3.45, "Y": 10.71}, "how_its_cells_were_made": "The learned potential PET-MAD-S 1.6 cooled 6 melts of about 99 atoms (starting temperature 4400 to 4500 K) at 96 to 290 K/ps, with its pressure corrected to DFT's, to 45% of their starting temperature, and then to 300 K in a few ps. VASP, in r²SCAN+rVV10 without spin, then relaxed each glass's atoms and volume at 0 K. Springs kept the hot anions from pairing. So fast a quench leaves more disorder than a real glass has, and the composition may really crystallise or unmix.", "cells": 6, "density": {"method": "The volume that VASP's r²SCAN+rVV10 gave after the learned potential's quench.", "known_error": "It was 4% from the measured density (root mean square) in 45 oxide glasses and dense films.", "g_per_cm3": 8.12}, "thermal_conductivity": {"method": "Calculated by the harmonic theory of Allen and Feldman, in r²SCAN+rVV10 without spin, by our plane-wave PAW DFT code. That relaxed each cell's atoms again at its volume, to 0.003 eV/Å, and found its force constants by perturbation theory, at 500 eV and Γ. They were interpolated to 4×4×4 wavevectors, with the long-ranged forces of the Born charges. A mode's diffusivity sums its couplings to the others by the heat flux, and we gave that sum's delta function a Gaussian's standard deviation of 1.1 meV, which is four spacings of the lower half of the modes. The modes have Bose–Einstein statistics, and the structure is frozen at every temperature. Anharmonicity, the long free paths of sound waves, any electrons' heat and a film's interfaces are left out.", "known_error": "It usually reads low, and it failed its check on films. For about 55 bulk oxide glasses at room temperature, it gave a median 0.8 of the measured value, and 0.65 to 1.1 for eight in ten. About a quarter of those were measured as diffusivities, which we multiplied by our own heat capacities. For 19 oxide and nitride films the median was 0.8 too, but that range was 0.5 to 1.6, and it predicted the changes between one laboratory's films no better than assuming none. In–Zn and In–Ga–Zn oxides read 0.45 to 0.75, and no oxide of Hf or Zr could be checked. Other temperatures are nearly unchecked, and the cold values can be much lower still, as Si₃N₄'s was at 100 K.", "numerical_tests": "In tests on three to fourteen oxide cells each, other k-points, a higher cutoff or HSE06 moved the value at 300 K by under 2%. Twice the atoms moved Al₂O₃'s by 2%, and SiO₂'s by −1 ± 8%. VASP's force constants, with our own sum, agreed within 3% in two cells.", "cautions": ["Some of these results are doubtful; see the notes after them."], "at_300_k_w_per_m_k": 0.839, "its_standard_error_over_the_cells": 0.02, "by_cell_at_300_k_w_per_m_k": {"1": 0.827, "2": 0.774, "3": 0.879, "4": 0.902, "5": 0.806, "6": 0.848}, "thermal_diffusivity_at_300_k_mm2_per_s": 0.337, "by_temperature_w_per_m_k": {"100 K": 0.421, "150 K": 0.579, "200 K": 0.696, "250 K": 0.78, "300 K": 0.839, "400 K": 0.912, "500 K": 0.953, "600 K": 0.977}, "notes_on_the_results": {"cautions": ["In cells 1, 4 and 5, the Bragg reflections are near or over our limit for a glass, so there may be some crystalline order.", "In cells 3 and 6, some interpolated modes away from Γ are imaginary, and are left out.", "In cell 3, halving or doubling the Gaussian changes the value at 100 K by 12%."]}}, "minimum_thermal_conductivity": {"method": "Cahill and Pohl's formula, for comparison, with the speeds of sound from Voigt's averages of VASP's r²SCAN+rVV10 elastic constants. For those a learned potential proposed how the ions follow a strain.", "known_error": "For about 75 oxides and nitrides, the value at 300 K was a median 1.0 times the measured one, and 0.7 to 1.6 for eight in ten. Such cells' Young's moduli average about a fifth under the measured ones, so the speeds are probably a tenth low.", "longitudinal_and_transverse_speeds_km_per_s": [4.78, 2.47], "at_300_k_w_per_m_k": 0.89, "at_high_temperature_w_per_m_k": 0.99}, "thermodynamics": {"method": "Our harmonic sums over the same r²SCAN+rVV10 modes of our DFT code, at constant volume.", "known_error": "They weren't checked against measurements. They leave out anharmonicity, expansion, the glass transition and the configurational entropy.", "heat_capacity_j_per_g_k": {"100 K": 0.131, "150 K": 0.194, "200 K": 0.243, "250 K": 0.28, "300 K": 0.306, "400 K": 0.339, "500 K": 0.358, "600 K": 0.369}, "vibrational_entropy_at_300_k_j_per_k_and_mole_of_atoms": 20.7, "zero_point_energy_mev_per_atom": 65.7}, "vibrations": {"method": "Our sums over the same harmonic r²SCAN+rVV10 modes and Allen–Feldman diffusivities of our DFT code, with the cells pooled. A participation ratio is 1 where all atoms share a mode's energy equally.", "known_error": "They weren't checked against measurements. In four cells of various glasses, VASP's wavenumbers agreed within about 5 cm⁻¹ (root mean square). So small a cell describes the lowest band poorly, and overstates a localised mode's participation ratio.", "columns": ["per cent of the modes", "their mean diffusivity in mm²/s", "per cent of the conductivity at 300 K", "their mean participation ratio at Γ", "per cent of the infrared intensity at Γ, by the Born charges of every cell"], "by_wavenumber_per_cm": {"0 to 50": [1.9, 0.871, 6.4, 0.17, 0.1], "50 to 100": [8.1, 0.482, 14.9, 0.25, 0.9], "100 to 150": [10.6, 0.384, 15.2, 0.28, 1.9], "150 to 200": [9.2, 0.343, 11.5, 0.33, 3.7], "200 to 250": [8.5, 0.277, 8.3, 0.36, 7.4], "250 to 300": [7.5, 0.264, 6.6, 0.37, 13.3], "300 to 350": [7.2, 0.296, 6.7, 0.35, 15.3], "350 to 400": [7.2, 0.312, 6.6, 0.33, 14.3], "400 to 450": [7.0, 0.309, 6.0, 0.33, 10.6], "450 to 500": [6.8, 0.289, 5.0, 0.31, 9.3], "500 to 550": [6.3, 0.286, 4.2, 0.29, 6.9], "550 to 600": [5.4, 0.279, 3.2, 0.27, 5.7], "600 to 650": [4.3, 0.272, 2.3, 0.26, 3.9], "650 to 700": [3.3, 0.272, 1.5, 0.24, 2.0], "700 to 750": [3.0, 0.23, 1.1, 0.2, 1.6], "750 to 800": [2.4, 0.154, 0.5, 0.12, 1.6], "800 to 850": [0.8, 0.059, 0.1, 0.07, 0.6], "850 to 900": [0.4, 0.019, 0.0, 0.04, 0.3], "900 to 950": [0.2, 0.025, 0.0, 0.02, 0.4]}}, "dielectric_response": {"method": "Perturbation theory in r²SCAN+rVV10 by our DFT code, on a shifted 2×2×2 mesh, with the ions' part from the harmonic modes at Γ. One soft mode can dominate that part in a cell, so these are medians over every cell.", "known_error": "These weren't themselves checked against measurements. In 356 oxide cells both constants were a median 2% above those of a method in VASP, whose static constant erred by about 25% against measured oxides. That one was 1.6 to 1.8 times too high for five of nine films with much La or Zr, and only 0.4 to 0.6 of the four highest measured constants, those of Nb₂O₅, SrTa₂O₆, LaLuO₃ and a bismuth borate.", "electronic_dielectric_constant": 4.23, "static_dielectric_constant": 19.8, "mean_born_charges_e": {"Hf": 4.87, "O": -2.46, "Ta": 5.62, "Y": 3.92}}, "notes_on_the_results": {"remarks": ["1 of the 6 melts showed Bragg peaks at first, and ended amorphous only when cooled again, faster."]}, "run_times": ["r²SCAN+rVV10 relaxation, perturbation theory with a field and Allen–Feldman sums in our DFT code, 6 runs (98 to 101 atoms): 675 to 1,066 s each on 16 vCPUs (AMD EPYC)."]}